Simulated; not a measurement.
{"formula": "Ni2CuAl", "space_group": "Fm-3m", "property": "Bader charges", "method": {"name": "r²SCAN, with Bader's analysis of the density", "program": "our DFT code", "known_error": "In our tests on over 100 crystals, our DFT code's and VASP's mean charges of an element differed by 0.01 e in the median, and by about 0.3 e at most, in perchlorates, where our DFT code's match a calculation with all the electrons."}, "notes": ["A Bader charge is not an oxidation state: in a salt it's usually smaller, and in an alloy it also counts how the atoms share the space.", "Our own script averages the atoms' charges, and gives any maximum of the density on a bond between two like atoms of a non-metal or metalloid to those atoms.", "Electrons between the atoms, as in an electride, count as an atom's unless the density has a maximum there."], "caution": "The crystal's structure or ground state is in some doubt; see the notes after the results.", "values": {"mean_charges_e": {"Ni": -0.89, "Cu": -0.11, "Al": 1.88}, "mean_basin_volumes_Å3": {"Ni": 14.1, "Cu": 11.2, "Al": 5.7}}, "structure": {"cell": {"a": 5.647}, "sites": [["Ni", "8c", 0.25, 0.25, 0.25], ["Cu", "4a", 0, 0, 0], ["Al", "4b", 0.5, 0.5, 0.5]], "relaxed_in": "r²SCAN", "starting_structure": "a calculated one from the Alexandria database"}, "ground_state": {"method": "r²SCAN", "program": "our DFT code", "energy_above_hull_meV_per_atom": 24, "magnetic_order": "ferromagnetic", "kind_of_order_is_decided_in_this_method": false}, "notes_on_the_results": {"notes": ["The remaining notes are on the crystal's structure and ground state.", "The crystal lies 24 meV per atom above another structure of this formula, one built by analogy with a form of Pt₂CuAl, in space group P4/mmm.", "The magnetic order is undecided, since the lowest states are too close to rank with confidence. DFT often gives a metal weak moments that the real one lacks, so this one's may not be real."]}, "run_times": {"this_property": ["Our DFT code, r²SCAN single point with Bader charges (4 atoms, 17×17×17 k-mesh, spin-polarised): 58 s on 4 vCPUs (Intel Xeon)."]}}